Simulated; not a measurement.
{"formula": "HfVRu2", "space_group": "Fm-3m", "property": "Mössbauer parameters", "of": {"nucleus": "99Ru"}, "method": {"name": "r²SCAN", "program": "our DFT code", "known_error": "In our tests its isomer shifts missed 11 measured ones by 0.06 mm/s on average, of a range of 1.9."}, "notes": ["The parameters are for atoms at rest. Velocities are for the γ ray of 89.4 keV. The coupling is eQVzz, for the excited level's tabulated quadrupole moment Q of +231 mb (Stone, IAEA, INDC(NDS)-0833, 2021).", "The hyperfine field rests on the calculated magnetic order, leaves out its orbital and dipolar parts, which can be as large, and isn't given as a value. In our tests on two oxides, with parallel spins, it was 0.9 and 2.9 times the measured one.", "The isomer shift is against Ru metal, from the density at the nucleus by a straight line that is fitted to the measured shifts of 11 sites. Four of those are complex ions, which we calculated in salts of our own choice. We haven't compared this nucleus's calculated couplings with measured ones.", "Spin–orbit coupling is left out, which can move the gradients at and beside Hf. In our tests it moved some heavy elements' by next to nothing, and Bi's in Bi₂Se₃ by over half.", "The gradients are those of the magnetic state, whose order, uneven filling of the orbitals or slight distortion can give a site a gradient or an asymmetry that the structure's symmetry forbids.", "The remaining notes are on the crystal's structure and ground state.", "r²SCAN can give a metal moments that are too large, or that the real one lacks, and can choose the wrong order."], "caution": "Some of these results are doubtful; see the notes after them.", "values": {"sites": {"Ru": {"isomer_shift_mm_per_s": -0.06, "quadrupole_coupling_mm_per_s": -0.15, "Vzz_1e21_V_per_m2": -1.95, "asymmetry": 0.13, "Vzz_axis": "along ⟨100⟩", "contact_hyperfine_field_T": null}}}, "structure": {"cell": {"a": 6.245}, "sites": [["Hf", "4a", 0, 0, 0], ["V", "4b", 0.5, 0.5, 0.5], ["Ru", "8c", 0.25, 0.25, 0.25]], "relaxed_in": "r²SCAN", "starting_structure": "a calculated one from the Alexandria database"}, "ground_state": {"method": "r²SCAN", "program": "our DFT code", "energy_above_hull_meV_per_atom": 98, "magnetic_order": "antiferromagnetic"}, "repeats": [{"of": "a Mössbauer calculation", "report": ["Where the record gives no value, any figure that this repeat has for it isn't a value either.", "Mössbauer parameters of ⁹⁹Ru, by VASP in r²SCAN, for the crystal at rest. Every atom is held where it was in our DFT code's calculation of the quadrupole splitting.", "Ru: quadrupole coupling eQVzz −0.15 mm/s, from Vzz = −1.89 along ⟨100⟩ and η = 0.11 (a coarser mesh of k-points changes it by 0.01 mm/s).", "Vzz is in 10²¹ V/m², and the coupling is for Q = +231 mb, which is the excited level's.", "Spin–orbit coupling is left out, which can move the gradients at and beside Hf.", "The printed symmetry would allow no gradient at Ru, but the magnetic order, or a distortion too slight to be printed, breaks that symmetry.", "By ABINIT in r²SCAN, with every atom held where it was in our DFT code's calculation, the isomer shift of ⁹⁹Ru is −0.08 mm/s at Ru. ABINIT freezes the core electrons, so it has a straight-line calibration of its own, which misses 11 measured sites by 0.06 mm/s on average.", "ABINIT's shift is for our DFT code's structure, and comes from a line of its own, fitted to nearly the same measured crystals. The number of sites follows from the structure, which the repeat holds, so it isn't checked."]}], "notes_on_the_results": {"notes": ["At Ru, a coarser mesh of k-points changes the quadrupole coupling by 0.01 mm/s.", "At Ru the calculation gives a contact hyperfine field of zero.", "By Löwdin's projections, Ru's d orbitals hold 7.42 electrons, and dxy + dx²−y² − (dxz + dyz)/2 − dz² is −0.02, with z along the axis of Vzz. These counts move charge from anions to cations, so they compare only between sites with like neighbours, and to about 0.03 electron. A positive imbalance makes Vzz more positive, but uneven p orbitals, which aren't counted, often outweigh it.", "The structure's symmetry would allow no gradient at Ru, but the magnetic order, or a distortion too slight to be shown, breaks that symmetry.", "The remaining notes are on the crystal's structure and ground state.", "In its magnetic order, a distortion strains the crystal by up to 0.9%, which is averaged out in the structure that is given."]}, "run_times": {"this_property": ["Our DFT code, r²SCAN single point with electric field gradients, 2 runs (16 atoms, spin-polarised): 16 s (392 k-points) and 41 s (800 k-points) on 16 vCPUs (AMD EPYC).", "Our DFT code, r²SCAN single point (16 atoms, 864 k-points, spin-polarised): 1.7 min on 16 vCPUs (Intel Xeon).", "Together these used 43 vCPU-minutes."]}}